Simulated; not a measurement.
{"material": "anatase TiO₂ with 1 La for Ti and 1 interstitial H in 16 formula units, in the lowest arrangement found, stress-free", "wanted": "its permittivity, soft modes and gap, as a capacitor's dielectric", "series": ["anatase TiO₂ with 1 M for Ti and 1 interstitial H in 16 formula units, in the lowest arrangement found, stress-free: M changes", "anatase TiO₂ with n times 1 La for Ti and 1 interstitial H, in the lowest arrangement found, stress-free: the share changes", "anatase TiO₂ with 1 La for Ti in 16 formula units, made neutral, in the lowest arrangement found, stress-free: what makes it neutral changes"], "method": "Plane-wave PAW DFT in VASP 6.6.1 (a patched build, r10), at 0 K and without spin, in a neutral periodic cell, Ti₁₅LaHO₃₂. It has a cutoff of 600 eV, mostly the GW potentials, a correction for Pulay stress, and 4 k-points, moved a quarter of a step off Γ. The learned potential PET-MAD relaxed all 12 distinct arrangements of the added and missing atoms. It then searched for distortions from 202 shaken starts, and PBEsol relaxed its lowest 5 minima and went on from the lowest. The arrangements had two searches, of which the second and longer favoured symmetric ones, and replaced the first only if PBEsol put it 3 meV per formula unit lower. Each functional relaxed the atoms and the lattice itself, and went on downhill wherever a vibration at Γ was unstable, alone or with a strain, whose stiffness was taken from the learned potential. So only distortions with this cell's period were tried. Force constants are by central differences: along all 144 directions in PBEsol, and along the soft and polar ones (26 in r²SCAN+rVV10 and 32 in the LDA) in the others, with PBEsol's between the rest. Optical permittivities and Born charges are by perturbation theory, which VASP doesn't have for meta-GGAs. So each permittivity that is labelled r²SCAN+rVV10 has that functional's structure and forces, but PBEsol's optical part and Born charges on that structure. For fields of 1 MV/cm, the atoms are relaxed at fixed strain under the field's forces on their zero-field Born charges, with the symmetry that the field leaves. Gaps are on a finer mesh through Γ. A hybrid's is for the r²SCAN+rVV10 structure, as PBEsol's gap there plus the hybrid's change from it on a coarse mesh. The dielectric-dependent hybrid is PBE0 with its share of exact exchange set to 1 over PBEsol's mean optical permittivity there.", "definitions": "Permittivities are relative and at fixed strain, for one domain with classical ions at 0 K, and have no part from moving walls, hopping defects or carriers. a, b and c are the conventional axes of the ideal anatase structure, as this cell deforms them. Where it shears them, values along a, b and c are along the three perpendicular directions that lie nearest to them. A mean is a third of the trace. A numerical range is for every force constant being 0.1 eV/Å² stiffer or softer, and a permittivity is given as over a value where a direction that carries a dipole is too flat to resolve. The permittivity between two fields is the change in electric displacement over the change in field, each applied to the relaxed cell. An axis's soft mode is the lowest transverse vibration that gives at least a tenth of the ions' permittivity along it, or else the one that gives most. Where several give about a tenth, a slight change in the forces can change which that is. A negative frequency is an imaginary one. A polar distortion is one that allows a polarisation which the ions on their ideal sites wouldn't, and may be only a dopant's off-centring. Shifts are from the nearest ideal sites, less the anions' mean shift. Their polarisation has no part from the electrons, and includes that of the atoms that move around a dopant or vacancy, which isn't ferroelectricity. Space groups hold within 0.012 Å, and coordinations are Hoppe's effective ones. A cell's framework is the bonds of the cations on Ti's sites, up to 1.3 times each one's mean length. The cell counts as its phase while it keeps most of the ideal framework's bonds, gains few others, and keeps roughly its shape, so it may be tilted, distorted, or rebuilt around a dopant.", "known_errors": ["Against measurements, where the first method is judged by marks that were set beforehand. In these checks alone, a cell with any polar distortion counts as having a 1/ε of 0, since none of the measured crystals is ferroelectric.", "1/ε of rutile, anatase, SnO₂ and GeO₂ at room temperature, in r²SCAN+rVV10, PBEsol and the LDA: 7 values are off by a mean 27%, 31% and 21%, or with signs −23%, −31% and −19% (mark 20%). That misses.", "1/ε of rutile, titanates and BaZrO₃ under 50 K, in r²SCAN+rVV10, PBEsol and the LDA: 6 values are off by a mean 32%, 49% and 31%, or with signs −27%, −49% and −2.7% (mark 20%). That misses.", "1/ε between undoped oxides or their axes, in r²SCAN+rVV10, PBEsol and the LDA: 20 changes are off by 23%, 24% and 26% of their mean size (mark 50%); the sign is right in 20, 20 and 20 of 20 (mark 80%). That passes. Scored again afterwards, with each polar cell's own permittivity: 20 changes are off by 24%, 26% and 26% of their mean size; the sign is right in 20, 19 and 20 of 20.", "1/ε with doping or alloying, in rutile, perovskites and MgO, where Al in rutile has only a sign, in r²SCAN+rVV10, PBEsol and the LDA: 7 changes are off by 132%, 122% and 136% of their mean size (mark 50%); the sign is right in 8, 5 and 7 of 10 (mark 80%). That misses. Scored again afterwards, with each polar cell's own permittivity: 7 changes are off by 62%, 72% and 63% of their mean size; the sign is right in 8, 6 and 7 of 10.", "SrTiO₃'s permittivity between ±1 MV/cm at room temperature, from a fit that is probably extrapolated, and which of two directions in rutile a field lowers more, in r²SCAN+rVV10, PBEsol and the LDA: 1 value is off by 39%, 54% and 17%, or with signs 39%, 54% and 17% (mark 30%); the sign is right in 1, 1 and 1 of 1 (mark 100%). That misses.", "Undoped oxides' soft modes at room temperature, in r²SCAN+rVV10, PBEsol and the LDA: 11 values are off by a mean 17%, 27% and 15%, or with signs −14%, −27% and −9% (mark 15%). That misses.", "Undoped oxides' lattice constants at room temperature, in r²SCAN+rVV10, PBEsol and the LDA: 12 values are off by a mean 0.2%, 0.3% and 1.2%, or with signs −0.2%, −0.3% and −1.2% (mark 0.5%). That passes.", "Undoped oxides' optical permittivity, which for the first method is PBEsol's on its structure, in r²SCAN+rVV10, PBEsol and the LDA: 7 values are off by a mean 15%, 16% and 15%, or with signs 15%, 16% and 15% (mark 10%). That misses.", "Undoped oxides' gaps, mostly optical ones, in HSE06, the dielectric-dependent hybrid, r²SCAN+rVV10, PBEsol and the LDA: 18 values are off by a mean 8%, 6%, 29%, 42% and 40%, or with signs −2.6%, 3.0%, −29%, −42% and −40% (mark 10%); 11 changes are off by 38%, 20%, 38%, 48% and 43% of their mean size (mark 50%); the sign is right in 10, 11, 10, 9 and 10 of 11 (mark 80%). That passes.", "A ferroelectric cell's permittivity is that of one frozen domain. So a dopant or strain that makes it more polar can lower it here, and yet raise it at room temperature, by bringing the Curie point nearer. No such permittivity has a check against measurements.", "A finer k-mesh moved a soft mode's force constant by up to 0.1 eV/Å² in rutile, anatase and SrTiO₃, which is about 3% of a permittivity of 100, and 30% of one of 1,000. Equivalent axes can differ by as much. Four cases were repeated whole on finer meshes, which moved their gaps by under 1%.", "In the first 63 repeats in Quantum ESPRESSO, with other potentials, PBEsol's 1/ε differed by a median 3%. Soft crystals differed more: KTaO₃'s permittivity was about 330 here and 2,500 there, and BaO's 109 and 75.", "A doped cell is one arrangement, and not an average over them. So the arrangement, and the cell's shape, can decide the sign of a change, and of a trend with the share.", "The learned potential slightly favours polar forms. Of the first 135 cells that were searched again from another seed, two ended lower, by 1 and 4 meV per formula unit. "], "static_permittivity_along_a_b_c": {"r²SCAN+rVV10": [42.9, 50.5, 26.4], "PBEsol": [45.8, 55.0, 28.0], "LDA": [43.1, 46.7, 26.1]}, "mean_static_permittivity": {"r²SCAN+rVV10": 39.9, "PBEsol": 42.9, "LDA": 38.6}, "optical_permittivity_along_a_b_c": {"PBEsol on the r²SCAN+rVV10 structure": [6.42, 6.32, 5.85], "PBEsol": [6.42, 6.31, 5.85], "LDA": [6.55, 6.37, 5.91]}, "along b (the most polarisable axis in PBEsol)": {"static_permittivity's_numerical_range": {"r²SCAN+rVV10": [49.5, 51.5], "PBEsol": [53.9, 56.4], "LDA": [45.8, 47.6]}, "permittivity_between_fields_of_±1_MV_per_cm": {"r²SCAN+rVV10": 49.9, "PBEsol": 53.8, "LDA": 46.2}, "polarisation_gained_in_each_field_uC_per_cm2": {"r²SCAN+rVV10": [4.33, 4.33], "PBEsol": [4.67, 4.67], "LDA": [4.0, 4.0]}, "energy_stored_in_each_field_J_per_cm3": {"r²SCAN+rVV10": [2.15, 2.15], "PBEsol": [2.31, 2.31], "LDA": [1.99, 1.99]}}, "soft_mode_along_a_b_c_per_cm": {"r²SCAN+rVV10": [258, 246, 321], "PBEsol": [252, 237, 274], "LDA": [74, 255, 329]}, "its_share_of_the_ions'_permittivity": {"r²SCAN+rVV10": [0.19, 0.3, 0.13], "PBEsol": [0.15, 0.38, 0.11], "LDA": [0.1, 0.26, 0.12]}, "the_cell's_lowest_and_highest_optical_vibration_per_cm": {"PBEsol": [54, 3443]}, "gap_eV": {"r²SCAN+rVV10": 2.42, "PBEsol": 2.05, "LDA": 2.05, "HSE06": 3.57, "dielectric-dependent hybrid": 3.49}, "dielectric-dependent_hybrid's_share_of_exact_exchange": 0.161, "space_group": {"r²SCAN+rVV10": "Pm, whose arrangement is itself polar", "PBEsol": "Pm, whose arrangement is itself polar", "LDA": "Pm, whose arrangement is itself polar"}, "a_b_c_A": {"r²SCAN+rVV10": [3.777, 3.787, 10.007], "PBEsol": [3.772, 3.783, 10.018], "LDA": [3.734, 3.756, 9.906]}, "angles_deg": {"r²SCAN+rVV10": [90.0, 90.4, 90.0], "PBEsol": [90.0, 90.5, 90.0], "LDA": [90.0, 90.6, 90.0]}, "volume_per_formula_unit_A3": {"r²SCAN+rVV10": 35.79, "PBEsol": 35.74, "LDA": 34.73}, "mean_polar_shift_of_Ti_along_a_b_c_A": {"r²SCAN+rVV10": [0.006, 0.0, 0.01], "PBEsol": [0.005, 0.0, 0.01], "LDA": [-0.007, 0.0, 0.023]}, "polarisation_of_the_ions'_shifts_by_formal_charges_uC_per_cm2": {"r²SCAN+rVV10": 2.8, "PBEsol": 2.9, "LDA": 5.5}, "what_explains_them_in_r²SCAN+rVV10": {"by_element": {"Ti": {"mean_bond_A": 1.939, "shortest_bond_A": 1.715, "coordination": 5.7, "largest_shift_A": 0.3, "mean_PBEsol_born_charge_along_a_b_c_e": [6.26, 6.19, 5.45]}, "La": {"mean_bond_A": 2.337, "shortest_bond_A": 2.301, "coordination": 5.9, "largest_shift_A": 0.06, "mean_PBEsol_born_charge_along_a_b_c_e": [4.55, 4.13, 4.8]}, "O": {"largest_shift_A": 0.76, "mean_PBEsol_born_charge_along_a_b_c_e": [-3.1, -3.05, -2.72]}, "H": {"mean_bond_A": 0.971, "shortest_bond_A": 0.971, "coordination": 1.0, "largest_shift_A": 0.67, "mean_PBEsol_born_charge_along_a_b_c_e": [0.67, 0.42, 0.38]}}, "framework's_bonds": {"ideal": 96, "lost": 2, "new": 0}, "valence_edge": {"over_the_mean_potential_at_the_oxygen_cores_eV": 122.55, "elements'_shares": {"O": 0.96}}, "conduction_edge": {"over_the_mean_potential_at_the_oxygen_cores_eV": 124.97, "elements'_shares": {"Ti": 0.96}}}, "changes": {"from": "anatase TiO₂, stress-free", "1000 over the mean static permittivity": {"r²SCAN+rVV10": 4.0, "PBEsol": 4.0, "LDA": 3.5, "methods_agree_on_the_sign": "yes"}, "the permittivity between fields of ±1 MV/cm along the most polarisable axis": {"r²SCAN+rVV10": -7.4, "PBEsol": -8.8, "LDA": -6.9, "methods_agree_on_the_sign": "yes"}, "the gap, in eV": {"r²SCAN+rVV10": -0.13, "PBEsol": -0.09, "LDA": -0.06, "HSE06": -0.12, "dielectric-dependent hybrid": -0.01, "methods_agree_on_the_sign": "too close to tell"}}, "r²SCAN+rVV10_structure": {"cell_A": [[7.554, 0.0, -0.029], [0.0, 7.574, 0.0], [-0.038, 0.0, 10.007]], "fractional_positions": {"Ti": "0.9920 0.0000 0.0138; 0.2535 0.2489 0.5006; 0.0065 0.2529 0.2544; 0.2215 0.0000 0.7289; 0.0072 0.5000 0.9989; 0.2535 0.7511 0.5006; 0.0065 0.7471 0.2544; 0.2497 0.5000 0.7419; 0.7586 0.2538 0.5015; 0.5098 0.2445 0.2705; 0.7368 0.0000 0.7265; 0.5068 0.5000 0.9871; 0.7586 0.7462 0.5015; 0.5098 0.7555 0.2705; 0.7575 0.5000 0.7452", "La": "0.4944 0.0000 0.9951", "O": "0.9798 0.0000 0.2070; 0.2516 0.2545 0.6967; 0.0033 0.2498 0.4545; 0.2027 0.0000 0.9270; 0.2572 0.0000 0.5329; 0.9993 0.2547 0.0534; 0.2481 0.2280 0.2984; 0.9946 0.0000 0.7217; 0.0308 0.5000 0.2093; 0.2516 0.7455 0.6967; 0.0033 0.7502 0.4545; 0.2531 0.5000 0.9489; 0.2500 0.5000 0.5402; 0.9993 0.7453 0.0534; 0.2481 0.7720 0.2984; 0.0052 0.5000 0.7942; 0.5156 0.0000 0.2366; 0.7494 0.2550 0.6969; 0.5044 0.2522 0.4631; 0.7858 0.0000 0.9215; 0.7461 0.0000 0.5299; 0.5154 0.2887 0.0761; 0.7534 0.2756 0.2995; 0.5003 0.0000 0.7634; 0.4398 0.5000 0.2667; 0.7494 0.7450 0.6969; 0.5044 0.7478 0.4631; 0.7596 0.5000 0.9464; 0.7618 0.5000 0.5439; 0.5154 0.7113 0.0761; 0.7534 0.7244 0.2995; 0.5034 0.5000 0.7939", "H": "0.3119 0.5000 0.2560"}}, "run_times": ["a search with the learned potential PET-MAD (49 atoms): 369 s on 16 vCPUs (AMD EPYC).", "a search with the learned potential PET-MAD (49 atoms): 414 s on 32 vCPUs (Intel Xeon).", "PBEsol relaxation in VASP, 6 runs (49 atoms): 494 to 913 s each on 32 vCPUs (AMD EPYC).", "PBEsol forces on displaced atoms in VASP, 8 runs (49 atoms): 1,265 to 3,162 s each on 32 vCPUs (AMD EPYC, Intel Xeon).", "r²SCAN+rVV10 relaxation in VASP, 2 runs (49 atoms): 594 to 1,309 s each on 32 vCPUs (AMD EPYC, Intel Xeon).", "PBEsol permittivity and Born charges by perturbation theory in VASP, 2 runs (49 atoms): 2,009 to 3,499 s each on 32 vCPUs (AMD EPYC, Intel Xeon).", "r²SCAN+rVV10 forces on displaced atoms in VASP, 5 runs (49 atoms): 1,134 to 2,934 s each on 32 vCPUs (AMD EPYC, Intel Xeon).", "r²SCAN+rVV10 relaxation under constant forces in VASP (49 atoms): 1,694 s on 32 vCPUs (AMD EPYC).", "r²SCAN+rVV10 levels on a fine mesh in VASP (49 atoms): 1,068 s on 32 vCPUs (AMD EPYC).", "PBEsol relaxation under constant forces in VASP (49 atoms): 319 s on 32 vCPUs (AMD EPYC).", "PBEsol levels on a fine mesh in VASP, 2 runs (49 atoms): 704 to 1,205 s each on 32 vCPUs (AMD EPYC, Intel Xeon).", "LDA relaxation in VASP (49 atoms): 1,189 s on 32 vCPUs (AMD EPYC).", "LDA forces on displaced atoms in VASP, 4 runs (49 atoms): 606 to 1,396 s each on 32 vCPUs (AMD EPYC).", "LDA permittivity and Born charges by perturbation theory in VASP (49 atoms): 2,297 s on 32 vCPUs (AMD EPYC).", "LDA relaxation under constant forces in VASP (49 atoms): 489 s on 32 vCPUs (AMD EPYC).", "LDA levels on a fine mesh in VASP (49 atoms): 1,088 s on 32 vCPUs (AMD EPYC).", "HSE06 single point in VASP (49 atoms): 1,272 s on 32 vCPUs (Intel Xeon).", "dielectric-dependent hybrid single point in VASP (49 atoms): 1,209 s on 32 vCPUs (AMD EPYC)."]}